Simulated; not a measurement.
{"formula": "CuScS2", "space_group": "R3m", "property": "refractive index and optical absorption", "method": {"name": "r²SCAN by independent particles, moved to HSE06's gap, without excitons, local fields, phonons or spin–orbit coupling", "program": "dft", "known_error": "In our tests on 54 crystals with direct gaps over 1.2 eV, it missed the refractive index measured below the gap by 3% on average, while Abbe numbers were about a quarter too high, and absorption near the edge was often only half the measured."}, "notes": ["The onsets share the error of HSE06's gap. In our tests on 80 compounds of Cu or Ag, HSE06 missed the measured gap by 0.35 eV on average, and was usually too narrow.", "The remaining notes are on the crystal's structure and ground state.", "r²SCAN puts Cu's and Ag's filled d levels too high, so such a compound's gap is typically 0.6 to 1.1 eV too narrow, and can close."], "caution": "The crystal's structure or ground state is in some doubt; see the notes after the results.", "structure": {"cell": {"a": 3.695, "c": 18.802}, "sites": [["Cu", "3a", 0, 0, 0], ["Sc", "3a", 0, 0, 0.1436], ["S", "3a", 0, 0, 0.3897], ["S", "3a", 0, 0, 0.8816]], "relaxed_in": "r²SCAN", "starting_structure": "a calculated one from the Open Quantum Materials Database"}, "values": {"refractive_index_at_long_wavelengths": 2.8, "electronic_permittivity": 7.81, "refractive_index_at_589_nm": 3.19, "refractive_index_at_589_nm_by_polarisation": {"across c": 3.16, "along c": 3.26}, "birefringence_at_long_wavelengths": 0.128, "birefringence_at_589_nm": 0.099, "abbe_number": null, "onset_of_direct_absorption_at_1_per_μm_eV": 2.68, "onset_above_band_gap_eV": 1.06, "onset_of_direct_absorption_at_10_per_μm_eV": 2.73, "direct_absorption_at_589_nm_per_μm": 0, "efficiency_of_an_ideal_solar_cell_0.5_μm_thick_by_direct_absorption_percent": 5.0}, "ground_state": {"method": "r²SCAN", "program": "dft", "energy_above_hull_meV_per_atom": 32, "magnetic_order": "none"}, "notes_on_the_results": {"notes": ["Every transition is moved up by 0.94 eV, which makes the least direct gap 2.64 eV, as in HSE06. The band gap in HSE06 is 1.62 eV, and without phonons nothing is absorbed between the two.", "The transition across r²SCAN's least direct gap, at Γ, is weak: its Kane energy 2|p|²/m is 0.48 eV, as a mean over polarisations (0.72 across c and 0.00 along c). That is summed over the 2 transitions within about 0.03 eV of the lowest. The first transition at that point whose mean Kane energy is 1 eV or more lies 0.06 eV higher. But absorption is strong just above that gap, so the transition across the least direct gap doesn't describe the edge.", "The polarisations' onsets lie close together: their spread, from where one reaches 1 per μm to where all do, is 0.01 eV.", "Up to 10 eV, the mean ε₂, smoothed by 0.1 eV, has peaks of 12 at 2.9 eV, 8.2 at 5.6 eV and 6.6 at 7.5 eV.", "The mean index rises by 0.6299 from 656 to 486 nm, for an Abbe number of 3.5, which doesn't count, since the crystal absorbs at or near those wavelengths.", "Sunlight (AM1.5G) offers 24.9 mA/cm² above the band gap of 1.62 eV, of which a film 500 nm thick on a mirror, with no reflection at its front, absorbs 4.3 by direct transitions. With only the radiative loss of a perfect absorber with that gap, a film's efficiency would be 5.0%. With so indirect a gap a real film also absorbs with a phonon's help, as silicon does, and could be far more efficient.", "The remaining notes are on the crystal's structure and ground state.", "The crystal lies 32 meV per atom above another structure of this formula, a measured one (COD 1527295) in space group P3m1."]}, "run_times": {"this_property": ["HSE06 single point with band energies (4 atoms, 256 k-points, bands at 1 k-point): 14 s on 16 vCPUs (Intel Xeon).", "r²SCAN single point with independent-particle optics (4 atoms, 500 k-points, 42 bands, k·p interpolation between the k-points): 16 s on 4 vCPUs (AMD EPYC).", "r²SCAN single point with independent-particle optics (4 atoms, 500 k-points, 1 k-point for the optics, 13 empty bands): 15 s on 4 vCPUs (Intel Xeon).", "Together these used 5.8 vCPU-minutes."]}}